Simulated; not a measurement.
{"material": "amorphous Si₇₃Zr₂₀Ca₇ oxynitride with 42% N", "nominal_atomic_percent": {"Ca": 2.7, "N": 25.82, "O": 35.65, "Si": 28.13, "Zr": 7.71}, "how_its_cells_were_made": "The learned potential PET-MAD-S 1.6 cooled 6 melts of about 101 atoms (starting temperature 3600 to 4200 K) at 78 to 93 K/ps, with its pressure corrected to DFT's, to 45% of their starting temperature, and then to 300 K in a few ps. VASP, in r²SCAN+rVV10 without spin, then relaxed each glass's atoms and volume at 0 K. Springs kept the hot anions from pairing. So fast a quench leaves more disorder than a real glass has, and the composition may really crystallise or unmix.", "cell": "Number 1 of 6. One cell's values scatter about the glass's.", "atoms_in_the_cell": {"Ca": 3, "N": 26, "O": 36, "Si": 28, "Zr": 8}, "structure": {"method": "A learned potential's quench, last relaxed in r²SCAN+rVV10 by our DFT code.", "cubic_cell_side_angstrom": 10.885, "positions_angstrom": {"Ca": [[2.08, 6.25, 1.13], [7.42, 3.11, 9.16], [1.95, 6.82, 5.36]], "N": [[4.58, 8.54, 2.4], [6.58, 7.36, 0.58], [1.55, 9.22, 4.32], [6.59, 5.26, 9.58], [6.97, 8.91, 3.2], [3.66, 2.6, 0.54], [7.61, 10.68, 8.51], [7.57, 9.18, 5.94], [5.36, 0.34, 7.06], [6.23, 3.08, 1.35], [0.58, 1.29, 6.54], [0.53, 9.37, 9.9], [2.81, 9.01, 9.06], [9.87, 10.71, 0.7], [2.53, 3.98, 5.31], [4.84, 8.61, 7.17], [5.11, 5.02, 6.0], [7.66, 1.38, 2.74], [5.39, 1.72, 9.12], [9.58, 9.42, 3.73], [9.09, 3.26, 1.72], [1.01, 8.25, 7.1], [3.01, 10.45, 0.59], [4.26, 3.72, 2.93], [0.93, 8.78, 1.81], [3.74, 2.93, 7.42]], "O": [[7.12, 3.56, 4.45], [4.58, 9.83, 4.72], [8.54, 5.79, 1.19], [1.52, 3.52, 2.96], [5.05, 2.3, 5.22], [7.05, 6.99, 7.43], [2.84, 10.66, 6.46], [8.66, 0.93, 6.09], [4.61, 7.16, 9.64], [10.3, 5.77, 5.87], [9.66, 4.88, 3.45], [8.63, 4.96, 7.87], [0.35, 4.62, 7.96], [8.43, 7.02, 4.52], [4.56, 5.28, 0.58], [2.05, 0.85, 9.35], [2.23, 1.21, 4.14], [6.76, 10.03, 0.94], [9.57, 1.98, 8.44], [5.29, 9.76, 9.54], [9.84, 10.14, 7.51], [9.68, 3.29, 6.14], [4.18, 0.72, 2.5], [8.07, 1.59, 10.73], [1.6, 1.21, 1.76], [2.75, 5.61, 7.39], [9.33, 8.24, 0.82], [0.08, 7.09, 3.8], [10.59, 1.68, 3.67], [6.55, 2.95, 7.03], [2.33, 4.24, 9.62], [5.7, 7.5, 5.01], [8.62, 7.0, 9.58], [1.35, 6.69, 9.4], [0.21, 5.25, 1.09], [2.62, 5.89, 3.33]], "Si": [[5.41, 8.65, 3.9], [1.19, 1.96, 3.13], [4.41, 8.57, 8.87], [5.22, 2.02, 7.4], [7.74, 2.37, 1.24], [8.22, 8.64, 4.39], [8.29, 7.09, 0.29], [9.96, 4.67, 7.0], [6.3, 8.0, 6.46], [6.12, 8.68, 1.57], [5.95, 0.12, 8.75], [2.16, 10.24, 10.04], [10.7, 9.22, 0.59], [7.66, 6.08, 8.61], [9.91, 1.77, 6.84], [3.65, 4.47, 6.52], [1.31, 8.23, 8.74], [2.81, 4.32, 3.65], [3.18, 1.15, 1.23], [9.73, 4.81, 1.69], [4.71, 3.77, 1.28], [6.0, 3.7, 5.63], [1.69, 5.29, 8.61], [0.23, 8.7, 3.38], [5.61, 6.2, 10.54], [9.78, 6.19, 4.39], [4.36, 10.08, 6.36], [8.3, 10.39, 6.95]], "Zr": [[8.39, 10.45, 2.07], [3.25, 2.43, 9.46], [9.37, 0.27, 9.57], [2.85, 9.79, 2.67], [8.93, 2.78, 3.77], [2.38, 1.93, 5.98], [5.58, 2.1, 3.26], [0.83, 9.98, 6.16]]}}, "density": {"method": "The volume that VASP's r²SCAN+rVV10 gave after the learned potential's quench.", "known_error": "It was 4% from the measured density (root mean square) in 45 oxide glasses and dense films.", "g_per_cm3": 3.32}, "thermal_conductivity": {"method": "Calculated by the harmonic theory of Allen and Feldman, in r²SCAN+rVV10 without spin, by our plane-wave PAW DFT code. That relaxed the cell's atoms again at its volume, to 0.003 eV/Å, and found its force constants by perturbation theory, at 500 eV and Γ. They were interpolated to 4×4×4 wavevectors, with the long-ranged forces of the Born charges. A mode's diffusivity sums its couplings to the others by the heat flux, and we gave that sum's delta function a Gaussian's standard deviation of 1.5 meV, which is four spacings of the lower half of the modes. The modes have Bose–Einstein statistics, and the structure is frozen at every temperature. Anharmonicity, the long free paths of sound waves, any electrons' heat and a film's interfaces are left out.", "known_error": "It usually reads low, and it failed its check on films. For about 55 bulk oxide glasses at room temperature, it gave a median 0.8 of the measured value, and 0.65 to 1.1 for eight in ten. About a quarter of those were measured as diffusivities, which we multiplied by our own heat capacities. For 19 oxide and nitride films the median was 0.8 too, but that range was 0.5 to 1.6, and it predicted the changes between one laboratory's films no better than assuming none. In–Zn and In–Ga–Zn oxides read 0.45 to 0.75, and no oxide of Hf or Zr could be checked. Other temperatures are nearly unchecked, and the cold values can be much lower still, as Si₃N₄'s was at 100 K.", "at_300_k_w_per_m_k": 0.809, "along_x_y_and_z_at_300_k_w_per_m_k": [0.806, 0.774, 0.848], "by_temperature_w_per_m_k": {"100 K": 0.381, "150 K": 0.54, "200 K": 0.656, "250 K": 0.743, "300 K": 0.809, "400 K": 0.901, "500 K": 0.959, "600 K": 0.996}}, "dielectric_response": {"method": "Perturbation theory in r²SCAN+rVV10 by our DFT code, on a shifted 2×2×2 mesh, with the ions' part from the harmonic modes at Γ. One soft mode can dominate that part in a cell.", "known_error": "These weren't themselves checked against measurements. In 356 oxide cells both constants were a median 2% above those of a method in VASP, whose static constant erred by about 25% against measured oxides. That one was 1.6 to 1.8 times too high for five of nine films with much La or Zr, and only 0.4 to 0.6 of the four highest measured constants, those of Nb₂O₅, SrTa₂O₆, LaLuO₃ and a bismuth borate.", "electronic_dielectric_constant": 3.58, "static_dielectric_constant": 10.4, "mean_born_charges_e": {"Ca": 2.56, "N": -2.42, "O": -1.99, "Si": 3.27, "Zr": 4.4}}, "run_times": ["r²SCAN+rVV10 relaxation, perturbation theory with a field and Allen–Feldman sums in our DFT code (101 atoms): 411 s on 16 vCPUs (AMD EPYC)."]}